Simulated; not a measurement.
{"formula": "Y3Ni8Cu", "space_group": "R3m", "property": "orbital make-up of the electronic states", "method": {"name": "r²SCAN, with Löwdin's projections of the states", "program": "our DFT code", "known_error": "In our tests on 61 crystals, our DFT code and VASP agreed within 0.05 eV on a centre and 1 point on a share nine times in ten, but another choice of orbitals often changes a share by 10 to 60% of itself, and typically moves a centre by 0.1 eV, or by 0.3 for an early metal's d and 0.7 for a metal's p."}, "notes": ["Our DFT code projects the states on free atoms' orbitals, made orthogonal by Löwdin's method, and our own script averages over energy, so counts and shares are approximate.", "A shell's centre is the mean energy of the middle 80% of its filled states, over all its element's atoms, and its marks are the means around their 10% and 90% points. Its count includes its share of the bonds, so a formally empty shell has one too.", "Energies are from the Fermi level, and states are counted down to −12 eV, or −17 for Y 4d. A shell may have gaps between its marks, so its centre is a mean and needn't be a level. Weight in a distant band can pull a mark far out, and the centre too.", "Densities of states are of both spins, and are converged to about 5%, except beside narrow peaks and in dips. Those at the Fermi level are averaged over about 0.1 eV, so beside a steep edge they take in its tail.", "The rest of the states lies in shells that aren't named, such as most elements' outer s, or in no orbital, as between the atoms. Most metals' empty p shells aren't projected on, so their neighbours' counts and shares take in part of that weight.", "The d shell of Y is wide enough to take in part of the neighbours' states, so its weight in the filled states and at the Fermi level can be too high."], "caution": "The crystal's structure or ground state is in some doubt; see the notes after the results.", "values": {"filled_shells": {"Y 4d": {"electrons_per_atom": 2.4, "centre_eV": -2.62, "lower_mark_eV": -4.6, "upper_mark_eV": -0.7}, "Ni 3d": {"electrons_per_atom": 8.9, "centre_eV": -1.82, "lower_mark_eV": -3.2, "upper_mark_eV": -0.6}, "Cu 3d": {"electrons_per_atom": 9.7, "centre_eV": -2.63, "lower_mark_eV": -3.5, "upper_mark_eV": -1.5}}, "states_at_the_fermi_level_per_eV_per_atom": 0.67, "mean_states_per_eV_per_atom_in_ranges_from_the_fermi_level": {"−1.5 to 0 eV": 1.84, "−0.3 to 0 eV": 0.93, "0 to 0.3 eV": 0.5, "0 to 1.5 eV": 0.53}, "shares_at_the_fermi_level_percent": {"Ni 3d": 71, "Y 4d": 12, "Cu 3d": 1, "the rest": 16}, "states_at_the_fermi_level_per_eV_per_atom_of_its_element": {"Y 4d": 0.32, "Ni 3d": 0.71, "Cu 3d": 0.063}}, "structure": {"cell": {"a": 4.927, "c": 24.247}, "sites": [["Y", "3a", 0, 0, 0], ["Y", "3a", 0, 0, 0.1303], ["Y", "3a", 0, 0, 0.5191], ["Ni", "3a", 0, 0, 0.3192], ["Ni", "3a", 0, 0, 0.8197], ["Ni", "9b", 0.1684, 0.8316, 0.4015], ["Ni", "9b", 0.1687, 0.8313, 0.9041], ["Cu", "3a", 0, 0, 0.6392]], "relaxed_in": "r²SCAN", "starting_structure": "a calculated one from the Alexandria database"}, "ground_state": {"method": "r²SCAN", "program": "our DFT code", "energy_above_hull_meV_per_atom": 33, "magnetic_order": "ferromagnetic", "kind_of_order_is_decided_in_this_method": false}, "notes_on_the_results": {"notes": ["Within 1.5 eV of the Fermi level the density of states, per eV and atom and averaged over about 0.1 eV, is highest (3.13) at −1.00 eV. Within 1.5 eV of the Fermi level it is lowest (0.42) at +0.30 eV.", "The remaining notes are on the crystal's structure and ground state.", "The magnetic order is undecided, since the lowest states are too close to rank with confidence. DFT often gives a metal weak moments that the real one lacks, so this one's may not be real."]}, "run_times": {"this_property": ["Our DFT code, r²SCAN single point with density of states (12 atoms, 9×9×9 k-mesh, 16×16×16 k-mesh for the density of states, spin-polarised): 3.7 min on 16 vCPUs (AMD EPYC)."]}}